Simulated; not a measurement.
{"formula": "ScAl7N8", "space_group": "Cm", "property": "point defect", "of": {"defect": "Si on Al's site", "site": ["Al", "4b", 0.2544, 0.253, 0.5017]}, "method": {"name": "r²SCAN supercell at one k-point, searched from several starting structures in PBEsol, corrected for its size, and set against HSE06's band edges, with the energies of the states that are stable or nearly so from a larger supercell of 128 atoms", "program": "VASP 6.6.1, with our DFT code for the band edges and the permittivity, and pydefect 0.10.1 for the correction", "known_error": "Twenty donors' levels were 0.15 eV from measured ones on average, but the seven deeper than 0.1 eV were 0.4 off and the worst 1.4; formation energies were 0.5 eV off for Schottky and Frenkel pairs, nearly all in halides, and a like calculation of neutral oxygen vacancies was 0.8 eV off; those tests had no larger supercell."}, "notes": ["Only the nearest neighbours are listed, so longer bonds may be left out. An element's sites are numbered in the order in which the structure lists them. HSE06 often makes so wide a gap too narrow, by a few tenths of an eV or, in the widest, by over 2 eV, so levels may lie further from one edge or both than is given, and one just inside the true gap may be missed. The edges' error also passes into the formation energies of charged states, and of those with a shallow or localised carrier.", "The remaining notes are on the crystal's structure and ground state.", "The gap in r²SCAN is typically 20 to 30% too narrow, by our tests."], "caution": "Some of these results are doubtful; see the notes after them.", "structure": {"cell": {"a": 10.037, "b": 6.321, "c": 7.426, "beta": 132.42}, "sites": [["Sc", "2a", 0, 0, 0], ["Al", "2a", 0.0914, 0, 0.6677], ["Al", "2a", 0.5068, 0, 0.0055], ["Al", "2a", 0.5827, 0, 0.6645], ["Al", "4b", 0.2544, 0.253, 0.5017], ["Al", "4b", 0.3413, 0.2476, 0.1728], ["N", "2a", 0.2063, 0, 1.0004], ["N", "2a", 0.2828, 0, 0.6683], ["N", "2a", 0.7004, 0, 0.0034], ["N", "2a", 0.762, 0, 0.6476], ["N", "4b", 0.0329, 0.2643, 0.1804], ["N", "4b", 0.4455, 0.2523, 0.5033]], "relaxed_in": "r²SCAN", "starting_structure": "an ordered model of a disordered alloy, made by putting other elements into a structure from the Materials Project or the Crystallography Open Database and relaxing it with the learned potential PET-OMat"}, "values": {"host_band_gap_eV": 5.35, "stable_charges": [1, 0], "further_charges_may_be_stable": true, "transition_levels": [{"charges": "+1/0", "above_valence_band_eV": null, "below_conduction_band_eV": null}], "formation_energy_with_fermi_level_at_valence_band_top_eV": {"+1": -3.22, "0": null, "-1": 7.29}, "formation_energy_with_fermi_level_in_mid_gap_eV": -0.55, "growth_for_these_energies": {"favours_the_defect": "most", "chemical_potentials_from_elements_at_0_K_eV": {"Si": 0.0, "Al": -1.02}, "in_equilibrium_with": ["the phases into which the crystal would decompose, in its place", "elemental Si", "solid ScN from the Materials Project", "solid Si₃N₄ from the Materials Project"]}, "unpaired_electrons": {"+1": 0, "0": 1}}, "ground_state": {"method": "r²SCAN", "program": "our DFT code", "energy_above_hull_meV_per_atom": 84, "magnetic_order": "none"}, "notes_on_the_results": {"notes": ["Charges from +1 to −1 were calculated, in a supercell of 64 atoms whose images lie 9.8 Å apart. There, at one mean-value k-point, away from Γ, VASP relaxed 46 defect structures with PBEsol, and then, with r²SCAN, the best at each charge that the defect held. A relaxation stops, often at its first step in the second functional, once it is predicted to gain under 4 meV more in the first or 8 meV in the second, and that gain is counted. One that runs out of steps may have up to 50 meV left. The size correction (after Kumagai and Oba) uses a static permittivity of 8.4 to 10.0 by axis. Each of three sites of Al had its own search through the charges. The numbers here are for the site Al4, on which the defect costs least in r²SCAN, to within 0.05 eV, at a charge of 0. Of the five sites that Al has, only three were calculated.", "Aligned by the mean electrostatic potential, HSE06's valence-band top lies 0.64 eV below r²SCAN's, and its conduction-band bottom 0.03 eV above r²SCAN's, whose gap is 4.67 eV with the supercell's settings. Unless it is said below, a deep level stays put while those edges move, so its depth changes by that edge's shift.", "With r²SCAN, VASP also relaxed the states that are stable or nearly so in a larger supercell, of 128 atoms whose images lie 11.9 Å apart, and corrected them likewise. That changed their energies by +0.01 eV at +1 and +0.02 eV at 0 with the electron trapped. The results include those changes, while the structures, the relaxation that follows a capture and any other state's energy are the first cell's. Counting from the valence-band top, the first cell alone gave (+1/0) at 4.73 eV. Not all of that is settled.", "It isn't known whether the defect can turn negative.", "At a charge of +1, it has 4 N at 1.75 to 1.80 Å, where Al had 4 N at 1.87 to 1.92 Å. At a charge of 0 the defect has the localised electron. 38% of its orbital is on one Sc, with 18% in all on two N and 9% on one Si nearby. The Sc's 5 bonds to N, of 2.01 to 3.01 Å, lengthen by between 0.01 and 0.09 Å.", "These energies put the crystal 84 meV per atom above its competing phases of other formulas, so it is taken as level with them, which narrows the chemical potentials' range or fixes them.", "The following capture's numbers are only for information, and aren't settled, since the energy of one of its two charges isn't. At a charge of 0 the defect can capture a hole from the valence-band top, which frees 4.74 eV. The atoms then move, by 1.7 amu^½ Å in mass-weighted distance, and give 1.30 eV to phonons, so the emission peaks at 3.44 eV. Of that relaxation, 0.25 eV is the correction for the cell's size, mostly for the ions' polarisation beyond it. The motion and its forces are only those within the cell. By the forces that set off that motion, the phonons' mean energy is 75 meV, and so the Huang–Rhys factor is 17. That makes the band 0.73 eV wide at half its height in the cold, and 0.78 eV at 300 K. The two states' parabolas cross 2.3 eV up, which is the classical barrier to capture without light. Any error in HSE06's gap passes into these energies.", "The levels on the other sites are only for information, and are from r²SCAN's energies in the first supercell, counted from HSE06's valence-band top. On Al2 it costs 0.19 eV more in mid-gap, and has (+1/0) at 4.75 eV. On Al1 it costs 0.25 eV more in mid-gap, and has (+1/0) at 4.91 eV.", "At a charge of 0 the electron is loosely trapped. In our tests such ones came out up to 1.1 eV deeper than in HSE06, so that charge's energy and levels aren't settled.", "These numbers aren't settled, and are only for information. With the Fermi level at the valence-band top, the formation energy came out at 1.52 eV at a charge of 0. A localised carrier's energy is from an orbital of the distorted cell without it, and moves with its band edge from r²SCAN to HSE06. Counted from the valence-band top, the runs put the level (+1/0) at 4.74 eV.", "N₂ is taken as no richer than at 1000 K and 1 bar, and all else is at 0 K. With the Fermi level less than 3.22 eV above the valence-band top its energy is below zero, so it would form until it had pushed the Fermi level back. No growth is in equilibrium with so unstable a crystal. Its own atoms' chemical potentials are on average 0.08 eV higher than those that are used, and one element's may be several times that, which would shift the formation energies, but not the levels."]}, "run_times": {"this_property": ["Our DFT code, r²SCAN single point (16 atoms, 63 k-points): 8 s on 4 vCPUs (AMD EPYC).", "Our DFT code, HSE06 single point with band energies (16 atoms, 32 k-points, bands at 3 k-points): 47 s on 16 vCPUs (AMD EPYC).", "Our DFT code, r²SCAN single point with band energies (16 atoms, 108 k-points, bands at 4 k-points): 12 s on 4 vCPUs (AMD EPYC).", "Our DFT code, r²SCAN DFPT Γ-point phonons, permittivity and Born charges with their ground state (16 atoms, 63 k-points, 63-point k-mesh for the density and further k-points of its own for the field's response): 95 s on 16 vCPUs (Intel Xeon).", "pydefect, finite-size charge corrections, 65 runs: 2 to 3 s each on 4 vCPUs, summing to 2.2 min.", "Its runs, timed or not, include those on the perfect crystal, and any on an element, but not those behind its hull of competing phases."]}}